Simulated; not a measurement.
{"formula": "Cs4CuSb2Cl12", "space_group": "C2/m", "property": "effective masses", "method": {"name": "r²SCAN+rVV10 without spin–orbit coupling or phonons, as the bare bands' conductivity masses, averaged over each edge's carriers at 300 K", "program": "The DFT code and BoltzTraP2 26.3.1", "known_error": "We have no test on magnets, whose masses depend strongly on the functional."}, "notes": ["A carrier's mass is the harmonic mean over directions.", "The distance to the next band is the least at one k-point, among the states within 0.1 eV of the edge.", "The masses are averaged over magnetic domains.", "The moments are held in their order, which a real crystal may have lost at 300 K. Another order, even of nearly the same energy, can halve or double a heavy mass.", "The calculated cell is nearly 4 copies of a smaller one. That folds the bands, so the next band can be the same one, brought from another wavevector.", "The remaining notes are on the crystal's structure and ground state.", "Without a U, the gap in r²SCAN+rVV10 of a compound with moments on an open d shell can be several times too narrow.", "r²SCAN+rVV10 can choose the wrong magnetic order, or give one to a crystal that really has none."], "caution": "Some of these results are doubtful; see the notes after them.", "values": {"electron_mass_mₑ": 1.4, "electron_masses_by_direction_mₑ": {"along b": 0.67, "at 8° from [101]": 2.0, "at 8° from [10−1]": 11}, "electron_density_of_states_mass_mₑ": 1.9, "effective_density_of_conduction_states_at_300_K_per_cm3": 6.4e+19, "distance_to_the_next_conduction_band_of_its_spin_eV": 2.35, "hole_mass_mₑ": 1.1, "hole_masses_by_direction_mₑ": {"along b": 0.57, "at 9° from a": 1.5, "at 9° from the normal to the ab plane": 3.9}, "hole_density_of_states_mass_mₑ": 2.3, "effective_density_of_valence_states_at_300_K_per_cm3": 8.6e+19, "distance_to_the_next_valence_band_of_its_spin_eV": 0.01}, "structure": {"cell": {"a": 12.934, "b": 7.278, "c": 12.915, "beta": 111.75}, "sites": [["Cs", "4i", 0.1232, 0, 0.3727], ["Cs", "4i", 0.3744, 0, 0.1229], ["Cu", "2a", 0, 0, 0], ["Sb", "4i", 0.2507, 0, 0.7448], ["Cl", "4i", 0.1267, 0, 0.8695], ["Cl", "4i", 0.3701, 0, 0.6241], ["Cl", "8j", 0.1128, 0.2255, 0.113], ["Cl", "8j", 0.1302, 0.2422, 0.6274]], "relaxed_in": "r²SCAN+rVV10", "starting_structure": "a calculated one from the Materials Project"}, "ground_state": {"method": "r²SCAN+rVV10", "program": "dft", "energy_above_hull_meV_per_atom": 0, "magnetic_order": "antiferromagnetic"}, "notes_on_the_results": {"notes": ["The gap of these bands, 0.47 eV, is well under HSE06's, 1.45, but HSE06 can overstate the gaps of such compounds, so either may be the nearer."]}, "run_times": {"this_property": ["r²SCAN+rVV10 single point with band energies, 8 runs (38 atoms, 36 k-points, spin-polarised): from 49 s (bands at 28 k-points) to 5.8 min (bands at 267 k-points) on 16 vCPUs, summing to 25 min.", "BoltzTraP2, band interpolation and Boltzmann transport (38 atoms, 8 bands, 756 irreducible k-points): 13 s on 4 vCPUs (AMD EPYC).", "Together these used 6.6 vCPU-hours."]}}